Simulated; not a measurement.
{"material": "AlN with La on 16.7% of the cation sites, as a (0001) film at -2% biaxial strain", "series": ["AlN with 8 X on cation sites, in a cell of 48 formula units, as a film at -2% strain: the element X changes", "AlN with n La on cation sites, in a cell of 48 formula units, as a film at -2% strain: the number n changes", "AlN with 8 La on cation sites, in a cell of 48 formula units, as a film: the strain changes", "Wurtzites with 8 La on cation sites, in a cell of 48 formula units, as a film at -2% strain: the host changes"], "method": "Plane-wave PAW DFT in our DFT code, with static nuclei, in a neutral periodic cell of 48 formula units, Al40La8N48. Structures were searched with the learned potential PET-MAD, which also proposed the steps, and relaxed on r²SCAN+rVV10's forces at the k-point (¼, ¼, ¼). Values in r²SCAN, PBEsol and LDA are each relaxed again in that functional, on its own lattice, and HSE06's are single points on the r²SCAN+rVV10 structures. Energies, gaps and charges are taken on four k-points that include Γ, after a search for lower electronic states, which also tries spin in the main method, and in the others if the gap is narrow. A gap is between the last filled and the first empty level there, a defect's included. The smooth cutoff is centred at 570 eV, or 510 eV in HSE06. The film is a bulk cell with no surfaces, whose plane is held at this strain from the same composition's stress-free wurtzite phase (positive is tensile). Its height is free. The cations are in one fixed quasi-random arrangement. Coordinations are Hoppe's effective ones, with their weighted bond lengths. The dopants' and vacancies' sites aren't searched again in the reversed state, so it can differ in energy. Uniform reversal is a climbing elastic band on which the columns of atoms along c are held in step. The atoms are otherwise free. A barrier is its top over the starting state. That top wasn't tested for a second unstable direction, so a lower way may lie beside it. The polarisation is half the charge that a reversal moves along c, by Berry phases. Those phases, and the images' and the reversed state's energies, are at (¼, ¼, ¼). The steepest slope is the field along c at which the band's own path would run downhill throughout. Nothing is relaxed in a field, so it only estimates the intrinsic coercive field. Real films switch by nuclei and moving walls, at lower fields. The free path holds no atoms, and its barrier depends on the cell's size. It was searched with PET-MAD, on which its way between the saddles rests. The other methods have only the saddle that is highest in the main one.", "known_errors": ["The checks against measurements give mean differences, for r²SCAN+rVV10 unless another method is named. Our marks were set beforehand. A value's is in brackets, and changes between compositions or stresses have to be within 50% of their size, with 80% going the right way.", "The polarisation, against the remanent one of AlScN, AlBN, AlYN, AlGdN, GaScN and ZnMgO films: 7% off on 15 values (mark 10%); the changes are 37% off; 6 of 6 go the right way. This met our marks.", "The steepest slope of a uniform reversal's energy against its polarisation, in stress-free cells, against alloy films' coercive fields: 4.0 times as large on 9 values (mark 50%). This missed our marks. In clamped AlScN it's 6 times. Films switch by nuclei and moving walls.", "That slope's relative changes, against those of coercive fields: the changes are 39% off; 12 of 14 go the right way. This met our marks.", "Barriers have no measured values. Other dopants weren't checked, nor the effects of vacancies.", "VASP's r²SCAN+rVV10 differs by 1% on 6 barriers (of 228 meV per formula unit on average).", "In undoped crystals, on 24 barriers (of 409 meV per formula unit on average), the differences from the RPA are 3% for r²SCAN+rVV10, 4% for r²SCAN, 8% for PBEsol, 4% for LDA and 2% for HSE06.", "The free path is searched twice, the second time harder, and the lower sound one is kept. ", "Our DFT code warns that the Berry phases' mesh is coarse, but 2×2×4 k-points changed 7 polarisations by 0.2% at most.", "Another quasi-random arrangement of the dopants changed 12 uniform barriers by 4% on average, and 19 meV per formula unit at most."], "starting_state": {"r²SCAN+rVV10": {"a_A": 3.18, "c_A": 5.262, "c_over_a": 1.655, "mean_u": 0.3766, "least_and_most_buckling_of_a_column_A": [0.14, 0.84], "volume_per_cation_site_A3": 23.05, "by_element": {"Al": {"coordination": 3.9, "bond_A": 1.898, "bader_charge_e": 2.49}, "La": {"coordination": 4.0, "bond_A": 2.32, "bader_charge_e": 1.79}, "N": {"coordination": 3.5, "bond_A": 1.907, "bader_charge_e": -2.37}}, "mean_stress_in_the_plane_GPa": -7.4}, "gap_eV": {"r²SCAN+rVV10": 2.82, "HSE06": 3.63}}, "uniform_reversal": {"by the layered hexagonal structure": {"motion": "Each buckled layer flattens, and buckles the other way.", "barrier_meV_per_formula_unit": {"r²SCAN+rVV10": 481.3, "r²SCAN": 469.5, "PBEsol": 460.5, "LDA": 476.1, "HSE06": 475.2}, "polarisation_uC_per_cm2": {"r²SCAN+rVV10": 131.3, "r²SCAN": 130.7, "PBEsol": 130.6, "LDA": 132.9}, "reversed_state's_energy_meV_per_formula_unit": {"r²SCAN+rVV10": 10.9, "r²SCAN": 11.1, "PBEsol": 10.3, "LDA": 10.4}, "no_field": "In r²SCAN+rVV10, r²SCAN, PBEsol and LDA the band takes another way, or is too irregular for one.", "r²SCAN+rVV10": {"anions'_mean_travel_against_the_cations_A": 1.298, "effective_charge_of_an_anion_over_that_travel_e": -2.91, "images": {"charge_switched_uC_per_cm2": [0.0, 0.9, 3.6, 13.7, 32.5, 57.6, 84.0, 109.6, 132.9, 148.6, 174.3, 205.7, 237.9, 256.9, 262.3, 262.6], "energy_meV_per_formula_unit": [0.0, 9.0, 43.1, 124.5, 253.7, 385.5, 456.3, 474.4, 481.6, 479.4, 468.2, 388.6, 215.0, 82.8, 25.7, 10.9], "largest_force_left_eV_per_A": 0.07}}, "top": {"r²SCAN+rVV10": {"a_A": 3.18, "c_A": 5.546, "c_over_a": 1.744, "mean_u": 0.5021, "least_and_most_buckling_of_a_column_A": [-0.06, 0.03], "volume_per_cation_site_A3": 24.29, "by_element": {"Al": {"coordination": 3.5, "bond_A": 1.852, "bader_charge_e": 2.48}, "La": {"coordination": 3.7, "bond_A": 2.336, "bader_charge_e": 1.83}, "N": {"coordination": 3.0, "bond_A": 1.856, "bader_charge_e": -2.37}}, "mean_stress_in_the_plane_GPa": -10.1}, "gap_eV": {"r²SCAN+rVV10": 1.98, "HSE06": 2.64}}}}, "lowest_free_path_found": {"search": "PET-MAD relaxed 10 paths, towards 1 reversed state. The one that was kept, by its r²SCAN+rVV10 top, began as the route by the layered hexagonal structure, taken by single columns. It has 17 high summits in PET-MAD, of which r²SCAN+rVV10 refined 1.", "barrier_meV_per_formula_unit": {"r²SCAN+rVV10": 42.1, "r²SCAN": 38.2, "PBEsol": 44.7, "LDA": 46.7, "HSE06": 39.5}, "PET-MAD": {"deepest_well_on_the_way_under_both_polar_states_meV_per_formula_unit": 22}, "r²SCAN+rVV10": {"barrier_eV_per_cell": 2.02, "barrier_over_the_lowest_uniform_one": 0.09, "columns_at_the_top": {"under a fifth of the way": 1, "on their way": 3, "over four fifths of the way": 20}}, "top": {"r²SCAN+rVV10": {"a_A": 3.18, "c_A": 5.358, "c_over_a": 1.685, "mean_u": 0.6002, "least_and_most_buckling_of_a_column_A": [-0.91, 0.73], "volume_per_cation_site_A3": 23.47, "by_element": {"Al": {"coordination": 3.9, "bond_A": 1.89, "bader_charge_e": 2.49}, "La": {"coordination": 4.0, "bond_A": 2.333, "bader_charge_e": 1.81}, "N": {"coordination": 3.4, "bond_A": 1.897, "bader_charge_e": -2.38}}, "mean_stress_in_the_plane_GPa": -7.1}, "gap_eV": {"r²SCAN+rVV10": 2.71, "HSE06": 3.51}}}, "changes": {"from": "AlN with La on 16.7% of the cation sites, as a (0001) film at 0% biaxial strain", "the barrier to uniform reversal by the layered hexagonal structure, in meV per formula unit": {"r²SCAN+rVV10": 45.1, "r²SCAN": 40.9, "PBEsol": 50.1, "LDA": 51.7, "HSE06": 43.7, "methods_agree_on_the_sign": "yes"}, "the barrier on the lowest free path found, in meV per formula unit": {"r²SCAN+rVV10": -2.2, "r²SCAN": -2.3, "PBEsol": 0.0, "LDA": 0.1, "HSE06": -0.9, "methods_agree_on_the_sign": "too close to tell"}, "the polarisation that reverses by the layered hexagonal structure, in μC/cm²": {"r²SCAN+rVV10": 9.0, "r²SCAN": 8.8, "PBEsol": 9.5, "LDA": 9.8, "methods_agree_on_the_sign": "yes"}}, "r²SCAN+rVV10_structure_at_the_top_by_the_layered_hexagonal_structure": {"cell_A": [[9.541, 0.0, 0.0], [0.0, 11.017, 0.0], [0.0, 0.0, 11.091]], "fractional_positions": {"Al": "0.9817 0.9901 0.9421; 0.1581 0.2314 0.9539; 0.0190 0.1694 0.2156; 0.1777 0.4204 0.1257; 0.9830 0.0059 0.5521; 0.1363 0.2644 0.4886; 0.9876 0.1611 0.7604; 0.1684 0.3917 0.7621; 0.0000 0.4934 0.9181; 0.1589 0.7556 0.9334; 0.0460 0.6944 0.1934; 0.1750 0.9334 0.1996; 0.9822 0.4961 0.5394; 0.1255 0.7583 0.4401; 0.9736 0.6681 0.7570; 0.1486 0.9176 0.7346; 0.3150 0.9819 0.9601; 0.5073 0.2350 0.9709; 0.3383 0.1676 0.1633; 0.5262 0.4071 0.1449; 0.5031 0.2685 0.4586; 0.3258 0.1415 0.7690; 0.3491 0.4892 0.9610; 0.4832 0.7353 0.8980; 0.5150 0.9435 0.2913; 0.4965 0.7557 0.4874; 0.4925 0.9249 0.6622; 0.8292 0.2510 0.9363; 0.6878 0.1721 0.1914; 0.6722 0.0259 0.4640; 0.8196 0.2495 0.5488; 0.6613 0.1330 0.7895; 0.8291 0.4197 0.7421; 0.6766 0.5090 0.9504; 0.8299 0.7395 0.9700; 0.8774 0.9387 0.3111; 0.6679 0.5018 0.4794; 0.8515 0.7504 0.5180; 0.6637 0.6699 0.6937; 0.8087 0.9128 0.6958", "La": "0.2855 0.0230 0.4627; 0.5228 0.3858 0.7065; 0.3751 0.7001 0.1550; 0.2889 0.4827 0.3723; 0.2769 0.6505 0.6628; 0.6391 0.9458 0.0459; 0.8791 0.4258 0.2647; 0.7182 0.6765 0.2503", "N": "0.0390 0.0191 0.2693; 0.1702 0.2572 0.1698; 0.9912 0.1693 0.5336; 0.0785 0.4053 0.4413; 0.9693 0.9984 0.7267; 0.1624 0.2281 0.7739; 0.9860 0.1557 0.9448; 0.1684 0.4078 0.9520; 0.0829 0.5369 0.2158; 0.1633 0.7940 0.1152; 0.0099 0.6527 0.5167; 0.1187 0.8970 0.5273; 0.0082 0.4916 0.7443; 0.1257 0.7589 0.7611; 0.9857 0.6564 0.9363; 0.1512 0.9306 0.9111; 0.3469 0.0096 0.2286; 0.5146 0.2385 0.1519; 0.3184 0.2368 0.4571; 0.5353 0.4212 0.4048; 0.3204 0.9935 0.6975; 0.4943 0.2042 0.7784; 0.3296 0.1468 0.9770; 0.5144 0.4052 0.9471; 0.3551 0.4791 0.1443; 0.5599 0.8080 0.2175; 0.3188 0.7093 0.4159; 0.5139 0.9264 0.4760; 0.3098 0.4523 0.6843; 0.5008 0.7547 0.6698; 0.3239 0.6447 0.9123; 0.4370 0.8673 0.9808; 0.6908 0.0239 0.2805; 0.8519 0.2345 0.2334; 0.6509 0.1822 0.5122; 0.8078 0.4196 0.5583; 0.6499 0.9828 0.7310; 0.8144 0.2455 0.7522; 0.6796 0.1543 0.9711; 0.8419 0.4129 0.9504; 0.6806 0.4978 0.1567; 0.9395 0.7763 0.3019; 0.6733 0.6669 0.4823; 0.8255 0.9269 0.4958; 0.6903 0.5295 0.7735; 0.8272 0.7510 0.6874; 0.6526 0.6845 0.9618; 0.8620 0.8903 0.0132"}}, "run_times": ["one route's r²SCAN+rVV10 relaxations and elastic bands in our DFT code, with starts and steps from PET-MAD (96 atoms): 6,069 s on 8 vCPUs (Intel Xeon).", "a search for paths with PET-MAD, and its r²SCAN+rVV10 saddles in our DFT code, 2 runs (96 atoms): 2,852 to 5,712 s each on 16 vCPUs (Intel Xeon).", "r²SCAN+rVV10 single points in our DFT code, with a search for lower electronic states and Bader charges (96 atoms): 605 s on 8 vCPUs (Intel Xeon).", "the phases, bands and saddle relaxed again in r²SCAN, in our DFT code, with steps from PET-MAD (96 atoms): 583 s on 8 vCPUs (AMD EPYC).", "r²SCAN single points in our DFT code, with a search for lower electronic states (96 atoms): 96 s on 8 vCPUs (Intel Xeon).", "the phases, bands and saddle relaxed again in PBEsol, in our DFT code, with steps from PET-MAD (96 atoms): 1,096 s on 8 vCPUs (Intel Xeon).", "PBEsol single points in our DFT code, with a search for lower electronic states (96 atoms): 74 s on 8 vCPUs (Intel Xeon).", "the phases, bands and saddle relaxed again in LDA, in our DFT code, with steps from PET-MAD (96 atoms): 1,084 s on 8 vCPUs (Intel Xeon).", "LDA single points in our DFT code, with a search for lower electronic states (96 atoms): 85 s on 8 vCPUs (Intel Xeon).", "HSE06 single points in our DFT code, with a search for lower electronic states (96 atoms): 1,355 s on 16 vCPUs (Intel Xeon Platinum 8259CL).", "r²SCAN+rVV10 single points in our DFT code, with a search for lower electronic states and Berry phases (96 atoms): 683 s on 8 vCPUs (Intel Xeon).", "r²SCAN single points in our DFT code, with a search for lower electronic states and Berry phases (96 atoms): 430 s on 8 vCPUs (Intel Xeon).", "PBEsol single points in our DFT code, with a search for lower electronic states and Berry phases (96 atoms): 326 s on 8 vCPUs (Intel Xeon).", "LDA single points in our DFT code, with a search for lower electronic states and Berry phases (96 atoms): 196 s on 8 vCPUs (Intel Xeon)."]}